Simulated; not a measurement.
{"formula": "Sr2MnSb2", "space_group": "Pnma", "property": "electric field gradients and quadrupole couplings", "method": {"name": "r²SCAN+rVV10", "program": "dft", "known_error": "In our tests on 74 crystals, none a known magnet or with a U, 83 quadrupole couplings lay typically 10% from the measured ones, but small ones can be far off, and in four salts with nearly degenerate d orbitals Fe's Mössbauer splittings were mostly 1.6 to 3 times too large."}, "notes": ["The gradients are for atoms at rest. Vzz is the tensor's principal value of largest size. A coupling is the size of eQVzz/h, for the isotope's tabulated quadrupole moment Q (Stone, IAEA, INDC(NDS)-0833, 2021). A site's number counts its element's sites in the structure's order.", "Spin–orbit coupling is left out, which can move the gradients at and beside Sb. In our tests it moved some heavy elements' by next to nothing, and Bi's in Bi₂Se₃ by over half.", "The gradients are those of the magnetic state, whose order, uneven filling of the orbitals or slight distortion can give a site a gradient or an asymmetry that the structure's symmetry forbids. Where it makes a site's atoms differ, the largest is given. An NQR line leaves out the hyperfine field of that order, which would split it.", "The remaining notes are on the crystal's structure and ground state.", "Without a U, the gap in r²SCAN+rVV10 of a compound with moments on an open d shell can be several times too narrow.", "r²SCAN+rVV10 can choose the wrong magnetic order, or give one to a crystal that really has none."], "caution": "Some of these results are doubtful; see the notes after them.", "structure": {"cell": {"a": 15.971, "b": 14.508, "c": 8.255}, "sites": [["Sr", "4c", 0.1256, 0.25, 0.0035], ["Sr", "4c", 0.3733, 0.25, 0.0923], ["Sr", "8d", 0.1091, 0.0597, 0.6264], ["Sr", "8d", 0.1146, 0.5987, 0.0875], ["Mn", "4c", 0.0783, 0.25, 0.4033], ["Mn", "8d", 0.2024, 0.0876, 0.2586], ["Sb", "4c", 0.0013, 0.25, 0.707], ["Sb", "4c", 0.2478, 0.25, 0.4163], ["Sb", "8d", 0.0254, 0.0961, 0.2413], ["Sb", "8d", 0.2485, 0.5691, 0.4331]], "relaxed_in": "r²SCAN+rVV10", "starting_structure": "a measured one from the Crystallography Open Database"}, "values": {"sites": {"Sr1": {"Vzz_1e21_V_per_m2": 1.44, "asymmetry": 0.52, "isotope": "87Sr", "quadrupole_coupling_size_MHz": 10.6, "highest_NQR_line_MHz": 1.73}, "Sr2": {"Vzz_1e21_V_per_m2": -5.51, "asymmetry": 0.07, "isotope": "87Sr", "quadrupole_coupling_size_MHz": 40.7, "highest_NQR_line_MHz": 6.77}, "Sr3": {"Vzz_1e21_V_per_m2": -3.2, "asymmetry": 0.74, "isotope": "87Sr", "quadrupole_coupling_size_MHz": 23.6, "highest_NQR_line_MHz": 3.76}, "Sr4": {"Vzz_1e21_V_per_m2": -2.5, "asymmetry": 0.9, "isotope": "87Sr", "quadrupole_coupling_size_MHz": 18.4, "highest_NQR_line_MHz": 2.86}, "Mn1": {"Vzz_1e21_V_per_m2": 0.5, "asymmetry": 0.21, "isotope": "55Mn", "quadrupole_coupling_size_MHz": 3.98, "highest_NQR_line_MHz": 1.18}, "Mn2": {"Vzz_1e21_V_per_m2": -0.65, "asymmetry": 0.57, "isotope": "55Mn", "quadrupole_coupling_size_MHz": 5.22, "highest_NQR_line_MHz": 1.48}, "Sb1": {"Vzz_1e21_V_per_m2": 8.3, "asymmetry": 0.78, "Vzz_axis": "at 13° to its shortest bond (to Mn)", "isotope": "121Sb", "quadrupole_coupling_size_MHz": 109, "highest_NQR_line_MHz": 29.9}, "Sb2": {"Vzz_1e21_V_per_m2": -3.97, "asymmetry": 0.71, "Vzz_axis": "towards a neighbouring Mn", "isotope": "121Sb", "quadrupole_coupling_size_MHz": 52.1, "highest_NQR_line_MHz": 14.5}, "Sb3": {"Vzz_1e21_V_per_m2": -8.27, "asymmetry": 0.72, "Vzz_axis": "at 80° to its shortest bond (to Mn)", "isotope": "121Sb", "quadrupole_coupling_size_MHz": 109, "highest_NQR_line_MHz": 30.1}, "Sb4": {"Vzz_1e21_V_per_m2": -7.72, "asymmetry": 0.82, "Vzz_axis": "at 69° to its shortest bond (to Mn)", "isotope": "121Sb", "quadrupole_coupling_size_MHz": 101, "highest_NQR_line_MHz": 27.6}}}, "ground_state": {"method": "r²SCAN+rVV10", "program": "dft", "energy_above_hull_meV_per_atom": 0, "magnetic_order": "antiferromagnetic"}, "notes_on_the_results": {"notes": ["By Löwdin's projections, Sb1's p orbital along the axis of Vzz holds 1.34 electrons, and the two across it 1.39 each on average; Sb3's p orbital along the axis of Vzz holds 1.42 electrons, and the two across it 1.36 each on average; Sb4's p orbital along the axis of Vzz holds 1.42 electrons, and the two across it 1.37 each on average. These counts move charge from anions to cations, so they compare only between sites with like neighbours, and to about 0.03 electron. In our tests an imbalance of under 0.2 electron followed the gradient poorly.", "Where the asymmetry is near 1, Vzz's sign and axis say little."]}, "run_times": {"this_property": ["r²SCAN+rVV10 single point with electric field gradients (60 atoms, 24 k-points, spin-polarised): 6.8 min on 16 vCPUs (AMD EPYC).", "r²SCAN+rVV10 single point (60 atoms, 24 k-points, spin-polarised): 10 min on 16 vCPUs (Intel Xeon).", "Together these used 4.5 vCPU-hours."]}}